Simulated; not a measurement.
{"formula": "CrFePt2", "space_group": "I-4m2", "property": "Bader charges", "method": {"name": "r²SCAN, with Bader's analysis of the density", "program": "our DFT code", "known_error": "In our tests on over 100 crystals, our DFT code's and VASP's mean charges of an element differed by 0.01 e in the median, and by about 0.3 e at most, in perchlorates, where our DFT code's match a calculation with all the electrons."}, "notes": ["A Bader charge is not an oxidation state: in a salt it's usually smaller, and in an alloy it also counts how the atoms share the space.", "Our own script averages the atoms' charges, and gives any maximum of the density on a bond between two like atoms of a non-metal or metalloid to those atoms.", "Electrons between the atoms, as in an electride, count as an atom's unless the density has a maximum there.", "The values leave out spin–orbit coupling.", "The remaining notes are on the crystal's structure and ground state.", "r²SCAN puts the magnetic metals Cr, Fe and Co too low in energy beside many of their compounds, so one that has been made can seem unstable, most of all where that element is among its competing phases.", "r²SCAN can give a metal moments that are too large, or that the real one lacks, and can choose the wrong order."], "values": {"mean_charges_e": {"Cr": 1.01, "Fe": 0.7, "Pt": -0.85}, "mean_basin_volumes_Å3": {"Cr": 10.0, "Fe": 10.6, "Pt": 18.2}}, "structure": {"cell": {"a": 3.799, "c": 7.894}, "sites": [["Cr", "2a", 0, 0, 0], ["Fe", "2c", 0, 0.5, 0.25], ["Pt", "2b", 0, 0, 0.5], ["Pt", "2d", 0, 0.5, 0.75]], "relaxed_in": "r²SCAN", "starting_structure": "a calculated one from the Alexandria database"}, "ground_state": {"method": "r²SCAN", "program": "our DFT code", "energy_above_hull_meV_per_atom": 82, "magnetic_order": "ferrimagnetic"}, "run_times": {"this_property": ["Our DFT code, r²SCAN single point with Bader charges (4 atoms, 3,888 k-points, spin-polarised): 2.3 min on 4 vCPUs (AMD EPYC)."]}}